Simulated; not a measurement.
{"formula": "Sc6Sb3TeSe2", "space_group": "C2/m", "property": "electric field gradients and quadrupole couplings", "method": {"name": "r²SCAN", "program": "dft", "known_error": "In our tests on 74 crystals, 83 quadrupole couplings of various elements lay typically 10% from the measured ones, and within 25% four times in five, though small ones can be far off."}, "notes": ["The gradients are for atoms at rest. Vzz is the tensor's principal value of largest size. A coupling is the size of eQVzz/h, for the isotope's tabulated quadrupole moment Q (Stone, IAEA, INDC(NDS)-0833, 2021). A site's number counts its element's sites in the structure's order.", "Spin–orbit coupling is left out, which can move the gradients at and beside Sb and Te. In our tests it moved some heavy elements' by next to nothing, and Bi's in Bi₂Se₃ by over half."], "caution": "Some of these results are doubtful; see the notes after them.", "structure": {"cell": {"a": 7.051, "b": 12.17, "c": 7.047, "beta": 109.5}, "sites": [["Sc", "4i", 0.2299, 0, 0.7389], ["Sc", "8j", 0.2428, 0.1744, 0.2513], ["Sb", "2a", 0, 0, 0], ["Sb", "4g", 0, 0.3402, 0], ["Te", "2d", 0, 0.5, 0.5], ["Se", "4h", 0, 0.1683, 0.5]], "relaxed_in": "r²SCAN", "starting_structure": "a calculated one from the Alexandria database"}, "values": {"sites": {"Sc1": {"Vzz_1e21_V_per_m2": -0.33, "asymmetry": 0.27, "isotope": "45Sc", "quadrupole_coupling_size_MHz": 1.78, "highest_NQR_line_MHz": 0.378}, "Sc2": {"Vzz_1e21_V_per_m2": -0.45, "asymmetry": 0.6, "isotope": "45Sc", "quadrupole_coupling_size_MHz": 2.37, "highest_NQR_line_MHz": 0.489}, "Sb1": {"Vzz_1e21_V_per_m2": -3.81, "asymmetry": 0.28, "Vzz_axis": "towards a neighbouring Sc", "isotope": "121Sb", "quadrupole_coupling_size_MHz": 50.1, "highest_NQR_line_MHz": 14.8}, "Sb2": {"Vzz_1e21_V_per_m2": 2.36, "asymmetry": 0.56, "Vzz_axis": "towards a neighbouring Sc", "isotope": "121Sb", "quadrupole_coupling_size_MHz": 30.9, "highest_NQR_line_MHz": 8.81}, "Te": {"Vzz_1e21_V_per_m2": -3.3, "asymmetry": 0.05}, "Se": {"Vzz_1e21_V_per_m2": -1.6, "asymmetry": 0.3}}}, "ground_state": {"method": "r²SCAN", "program": "dft", "energy_above_hull_meV_per_atom": 46, "magnetic_order": "none"}, "notes_on_the_results": {"notes": ["By Löwdin's projections, Sb1's p orbital along the axis of Vzz holds 1.37 electrons, and the two across it 1.37 each on average; Sb2's p orbital along the axis of Vzz holds 1.36 electrons, and the two across it 1.37 each on average. These counts move charge from anions to cations, so they compare only between sites with like neighbours, and to about 0.03 electron. In our tests an imbalance of under 0.2 electron followed the gradient poorly.", "At Sc1, Sc2, Te and Se, a coarser mesh of k-points may change the gradient by up to a quarter, or by 0.04 × 10²¹ V/m² where it is small."]}, "run_times": {"this_property": ["r²SCAN single point with electric field gradients, 2 runs (12 atoms): 18 s (288 k-points) and 30 s (9×9×9 k-mesh) on 16 vCPUs (AMD EPYC).", "r²SCAN single point (12 atoms, 288 k-points): 23 s on 16 vCPUs (AMD EPYC).", "Together these used 19 vCPU-minutes."]}}